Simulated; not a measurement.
{"material": "amorphous B₀.₆Al₀.₄O₀.₉₁N₀.₃₉ on 4H-SiC", "family": "amorphous insulators on GaN and silicon carbide", "design": {"channel": "4H-SiC", "host": "B", "guest": "Al", "share": 0.4, "nitrogen": 0.3}, "what": "one periodic stack of amorphous B₀.₆Al₀.₄O₀.₉₁N₀.₃₉ and 4H-SiC(0001), with two interfaces", "formula": "Al22B33C120H24N25O57Si120", "method": "Quenched from the melt with the learned potential PET-MAD, and partly relaxed in r²SCAN with the channel's inner planes held. The barriers use this stack's line-up, HSE06 edges for the channel, and dielectric-dependent PBE0 edges for the vibrating glass. The channel is two mirrored halves, whose backs are capped with hydrogen and face each other across a gap.", "check_against_measurements": {"summary": "Barriers for holes were compared with 18 photoemission values from three groups, mostly of simple oxides on GaN. A change of insulator within one group's values was 0.63 eV off, against 1.03 eV for predicting no change, but among the metal oxides alone it was hardly better than predicting no change. Barriers for electrons failed the same check (1.6 eV off, no better than no change), and oxynitrides, the interface's own dipole and the other properties are unchecked.", "properties": {"barrier for holes": {"bar": "missed, with an error in a change of 0.63 eV, where 0.5 was allowed and predicting no change gives 1.03", "least_change_taken_as_resolved": "0.65 eV"}}, "failed": {"barrier for electrons": "an error in a change of 1.63 eV, against a bar of 0.50 and 1.60 for predicting no change"}}, "known_limit": "Against 12 measured cases on GaN and SiC, ten of this method's conduction edges were within about 0.8 eV, as often high as low. MgO's was about 3 eV too low, and that of an oxide of Al and Ti 1.5 eV too high. So a change in the barrier for electrons between insulators was no better than predicting none.", "caveats": ["By our own rule, a cell is partly crystallised if its cations' strongest Bragg peak is over half a perfect crystal's. Glassy ones have 0.15 to 0.4 of it, and some lie between.", "The hybrid's gaps of these glasses can miss those of real films by about 2 eV either way. Silica's is 9.9 eV against a measured 8.9 (Afanas'ev and Stesmans, 2000), and MgO's barriers on GaN are 2.3 eV for holes and 0.1 for electrons, against a measured 1.2 and 2.8 (Supardan and colleagues, 2019)."], "quench_ps": 13.8, "partly_crystallised": false, "strongest_bragg_peak_of_the_cations": 0.157, "barriers_ev": {"electrons": 1.433, "holes": 1.977}, "r2scan_gap_at_one_k_point_ev": 1.57, "largest_force_left_ev_angstrom": 0.055, "structure_from_learned_potential": {"lattice_angstrom": [[9.228, 5.328, 0.0], [-9.228, 5.328, 0.0], [0.0, 0.0, 46.08]], "sites_fractional": [["Si", 0.9898, 0.4946, 0.5951], ["Si", 0.1661, 0.8281, 0.596], ["Si", 0.0008, 0.0031, 0.5939], ["Si", 0.1635, 0.3413, 0.5969], ["Si", 0.3367, 0.6746, 0.5934], ["Si", 0.3216, 0.1672, 0.5971], ["Si", 0.4937, 0.4968, 0.5963], ["Si", 0.659, 0.8314, 0.5954], ["Si", 0.5061, 0.009, 0.5937], ["Si", 0.6597, 0.3357, 0.594], ["Si", 0.8353, 0.6695, 0.597], ["Si", 0.8277, 0.1675, 0.5929], ["C", 0.1633, 0.6626, 0.5813], ["C", 0.3319, 0.0014, 0.5836], ["C", 0.1625, 0.1722, 0.581], ["C", 0.3324, 0.504, 0.5817], ["C", 0.5009, 0.8396, 0.5798], ["C", 0.4909, 0.3308, 0.5815], ["C", 0.6645, 0.6661, 0.5834], ["C", 0.8288, 0.9981, 0.5824], ["C", 0.6664, 0.1723, 0.5794], ["C", 0.8286, 0.5019, 0.5811], ["C", 0.0018, 0.8349, 0.5818], ["C", 0.9956, 0.3318, 0.5809], ["Si", 0.1657, 0.6656, 0.5403], ["Si", 0.3326, 0.0003, 0.5411], ["Si", 0.1665, 0.1684, 0.5404], ["Si", 0.333, 0.5001, 0.5405], ["Si", 0.5002, 0.8343, 0.5395], ["Si", 0.4977, 0.3327, 0.5405], ["Si", 0.6663, 0.6661, 0.5411], ["Si", 0.8325, 0.9994, 0.5403], ["Si", 0.6668, 0.168, 0.5392], ["Si", 0.8326, 0.5007, 0.5404], ["Si", 0.0006, 0.8332, 0.5406], ["Si", 0.9996, 0.333, 0.5401], ["C", 0.1667, 0.5, 0.5265], ["C", 0.3333, 0.8333, 0.5265], ["C", 0.1667, 1.0, 0.5265], ["C", 0.3333, 0.3333, 0.5265], ["C", 0.5, 0.6667, 0.5265], ["C", 0.5, 0.1667, 0.5265], ["C", 0.6667, 0.5, 0.5265], ["C", 0.8333, 0.8333, 0.5265], ["C", 0.6667, 1.0, 0.5265], ["C", 0.8333, 0.3333, 0.5265], ["C", 0.0, 0.6667, 0.5265], ["C", 0.0, 0.1667, 0.5265], ["Si", 0.1667, 0.5, 0.4854], ["Si", 0.3333, 0.8333, 0.4854], ["Si", 0.1667, 1.0, 0.4854], ["Si", 0.3333, 0.3333, 0.4854], ["Si", 0.5, 0.6667, 0.4854], ["Si", 0.5, 0.1667, 0.4854], ["Si", 0.6667, 0.5, 0.4854], ["Si", 0.8333, 0.8333, 0.4854], ["Si", 0.6667, 1.0, 0.4854], ["Si", 0.8333, 0.3333, 0.4854], ["Si", 0.0, 0.6667, 0.4854], ["Si", 0.0, 0.1667, 0.4854], ["C", 0.1667, 0.6667, 0.4717], ["C", 0.3333, 0.0, 0.4717], ["C", 0.1667, 0.1667, 0.4717], ["C", 0.3333, 0.5, 0.4717], ["C", 0.5, 0.8333, 0.4717], ["C", 0.5, 0.3333, 0.4717], ["C", 0.6667, 0.6667, 0.4717], ["C", 0.8333, 0.0, 0.4717], ["C", 0.6667, 0.1667, 0.4717], ["C", 0.8333, 0.5, 0.4717], ["C", 0.0, 0.8333, 0.4717], ["C", 0.0, 0.3333, 0.4717], ["Si", 0.1667, 0.6667, 0.4308], ["Si", 0.3333, 0.0, 0.4308], ["Si", 0.1667, 0.1667, 0.4308], ["Si", 0.3333, 0.5, 0.4308], ["Si", 0.5, 0.8333, 0.4308], ["Si", 0.5, 0.3333, 0.4308], ["Si", 0.6667, 0.6667, 0.4308], ["Si", 0.8333, 0.0, 0.4308], ["Si", 0.6667, 0.1667, 0.4308], ["Si", 0.8333, 0.5, 0.4308], ["Si", 0.0, 0.8333, 0.4308], ["Si", 0.0, 0.3333, 0.4308], ["C", 1.0, 0.5, 0.4172], ["C", 0.1667, 0.8333, 0.4172], ["C", 0.0, 0.0, 0.4172], ["C", 0.1667, 0.3333, 0.4172], ["C", 0.3333, 0.6667, 0.4172], ["C", 0.3333, 0.1667, 0.4172], ["C", 0.5, 0.5, 0.4172], ["C", 0.6667, 0.8333, 0.4172], ["C", 0.5, 1.0, 0.4172], ["C", 0.6667, 0.3333, 0.4172], ["C", 0.8333, 0.6667, 0.4172], ["C", 0.8333, 0.1667, 0.4172], ["Si", 1.0, 0.5, 0.3761], ["Si", 0.1667, 0.8333, 0.3761], ["Si", 0.0, 0.0, 0.3761], ["Si", 0.1667, 0.3333, 0.3761], ["Si", 0.3333, 0.6667, 0.3761], ["Si", 0.3333, 0.1667, 0.3761], ["Si", 0.5, 0.5, 0.3761], ["Si", 0.6667, 0.8333, 0.3761], ["Si", 0.5, 1.0, 0.3761], ["Si", 0.6667, 0.3333, 0.3761], ["Si", 0.8333, 0.6667, 0.3761], ["Si", 0.8333, 0.1667, 0.3761], ["C", 0.1667, 0.6667, 0.3625], ["C", 0.3333, 0.0, 0.3625], ["C", 0.1667, 0.1667, 0.3625], ["C", 0.3333, 0.5, 0.3625], ["C", 0.5, 0.8333, 0.3625], ["C", 0.5, 0.3333, 0.3625], ["C", 0.6667, 0.6667, 0.3625], ["C", 0.8333, 0.0, 0.3625], ["C", 0.6667, 0.1667, 0.3625], ["C", 0.8333, 0.5, 0.3625], ["C", 0.0, 0.8333, 0.3625], ["C", 0.0, 0.3333, 0.3625], ["H", 0.1667, 0.6667, 0.3392], ["H", 0.3333, 0.0, 0.3392], ["H", 0.1667, 0.1667, 0.3392], ["H", 0.3333, 0.5, 0.3392], ["H", 0.5, 0.8333, 0.3392], ["H", 0.5, 0.3333, 0.3392], ["H", 0.6667, 0.6667, 0.3392], ["H", 0.8333, 0.0, 0.3392], ["H", 0.6667, 0.1667, 0.3392], ["H", 0.8333, 0.5, 0.3392], ["H", 0.0, 0.8333, 0.3392], ["H", 0.0, 0.3333, 0.3392], ["Si", 0.9944, 0.4945, 0.0], ["Si", 0.1722, 0.8384, 0.0009], ["Si", 0.9941, 0.9981, 1.0], ["Si", 0.1673, 0.3351, 0.0019], ["Si", 0.3429, 0.6701, 0.9994], ["Si", 0.3328, 0.1653, 1.0], ["Si", 0.498, 0.496, 0.0014], ["Si", 0.6631, 0.8358, 0.9992], ["Si", 0.5013, 0.0032, 0.0003], ["Si", 0.6676, 0.3442, 0.0011], ["Si", 0.8406, 0.6668, 0.0006], ["Si", 0.8392, 0.1659, 0.9986], ["C", 0.1675, 0.6652, 0.011], ["C", 0.335, 0.0018, 0.0148], ["C", 0.165, 0.1654, 0.0131], ["C", 0.3359, 0.5013, 0.0146], ["C", 0.5011, 0.837, 0.0145], ["C", 0.4971, 0.3315, 0.0147], ["C", 0.669, 0.6669, 0.0113], ["C", 0.8298, 0.9981, 0.014], ["C", 0.6713, 0.1727, 0.0114], ["C", 0.8372, 0.503, 0.0153], ["C", 0.0025, 0.835, 0.0136], ["C", 0.0002, 0.3343, 0.0142], ["Si", 0.1668, 0.6662, 0.0539], ["Si", 0.3336, 0.0003, 0.0551], ["Si", 0.1663, 0.1662, 0.0544], ["Si", 0.334, 0.5004, 0.0551], ["Si", 0.5003, 0.8342, 0.0548], ["Si", 0.499, 0.3325, 0.0552], ["Si", 0.6673, 0.667, 0.0541], ["Si", 0.8323, 0.9998, 0.0546], ["Si", 0.6679, 0.1677, 0.0537], ["Si", 0.8343, 0.5005, 0.0555], ["Si", 0.0004, 0.8338, 0.0548], ["Si", 0.9995, 0.3334, 0.0548], ["C", 0.1667, 0.5, 0.0682], ["C", 0.3333, 0.8333, 0.0682], ["C", 0.1667, 1.0, 0.0682], ["C", 0.3333, 0.3333, 0.0682], ["C", 0.5, 0.6667, 0.0682], ["C", 0.5, 0.1667, 0.0682], ["C", 0.6667, 0.5, 0.0682], ["C", 0.8333, 0.8333, 0.0682], ["C", 0.6667, 1.0, 0.0682], ["C", 0.8333, 0.3333, 0.0682], ["C", 0.0, 0.6667, 0.0682], ["C", 0.0, 0.1667, 0.0682], ["Si", 0.1667, 0.5, 0.1093], ["Si", 0.3333, 0.8333, 0.1093], ["Si", 0.1667, 1.0, 0.1093], ["Si", 0.3333, 0.3333, 0.1093], ["Si", 0.5, 0.6667, 0.1093], ["Si", 0.5, 0.1667, 0.1093], ["Si", 0.6667, 0.5, 0.1093], ["Si", 0.8333, 0.8333, 0.1093], ["Si", 0.6667, 1.0, 0.1093], ["Si", 0.8333, 0.3333, 0.1093], ["Si", 0.0, 0.6667, 0.1093], ["Si", 0.0, 0.1667, 0.1093], ["C", 0.1667, 0.6667, 0.123], ["C", 0.3333, 0.0, 0.123], ["C", 0.1667, 0.1667, 0.123], ["C", 0.3333, 0.5, 0.123], ["C", 0.5, 0.8333, 0.123], ["C", 0.5, 0.3333, 0.123], ["C", 0.6667, 0.6667, 0.123], ["C", 0.8333, 0.0, 0.123], ["C", 0.6667, 0.1667, 0.123], ["C", 0.8333, 0.5, 0.123], ["C", 0.0, 0.8333, 0.123], ["C", 0.0, 0.3333, 0.123], ["Si", 0.1667, 0.6667, 0.1639], ["Si", 0.3333, 0.0, 0.1639], ["Si", 0.1667, 0.1667, 0.1639], ["Si", 0.3333, 0.5, 0.1639], ["Si", 0.5, 0.8333, 0.1639], ["Si", 0.5, 0.3333, 0.1639], ["Si", 0.6667, 0.6667, 0.1639], ["Si", 0.8333, 0.0, 0.1639], ["Si", 0.6667, 0.1667, 0.1639], ["Si", 0.8333, 0.5, 0.1639], ["Si", 0.0, 0.8333, 0.1639], ["Si", 0.0, 0.3333, 0.1639], ["C", 1.0, 0.5, 0.1775], ["C", 0.1667, 0.8333, 0.1775], ["C", 0.0, 0.0, 0.1775], ["C", 0.1667, 0.3333, 0.1775], ["C", 0.3333, 0.6667, 0.1775], ["C", 0.3333, 0.1667, 0.1775], ["C", 0.5, 0.5, 0.1775], ["C", 0.6667, 0.8333, 0.1775], ["C", 0.5, 1.0, 0.1775], ["C", 0.6667, 0.3333, 0.1775], ["C", 0.8333, 0.6667, 0.1775], ["C", 0.8333, 0.1667, 0.1775], ["Si", 1.0, 0.5, 0.2186], ["Si", 0.1667, 0.8333, 0.2186], ["Si", 0.0, 0.0, 0.2186], ["Si", 0.1667, 0.3333, 0.2186], ["Si", 0.3333, 0.6667, 0.2186], ["Si", 0.3333, 0.1667, 0.2186], ["Si", 0.5, 0.5, 0.2186], ["Si", 0.6667, 0.8333, 0.2186], ["Si", 0.5, 1.0, 0.2186], ["Si", 0.6667, 0.3333, 0.2186], ["Si", 0.8333, 0.6667, 0.2186], ["Si", 0.8333, 0.1667, 0.2186], ["C", 0.1667, 0.6667, 0.2323], ["C", 0.3333, 0.0, 0.2323], ["C", 0.1667, 0.1667, 0.2323], ["C", 0.3333, 0.5, 0.2323], ["C", 0.5, 0.8333, 0.2323], ["C", 0.5, 0.3333, 0.2323], ["C", 0.6667, 0.6667, 0.2323], ["C", 0.8333, 0.0, 0.2323], ["C", 0.6667, 0.1667, 0.2323], ["C", 0.8333, 0.5, 0.2323], ["C", 0.0, 0.8333, 0.2323], ["C", 0.0, 0.3333, 0.2323], ["H", 0.1667, 0.6667, 0.2555], ["H", 0.3333, 0.0, 0.2555], ["H", 0.1667, 0.1667, 0.2555], ["H", 0.3333, 0.5, 0.2555], ["H", 0.5, 0.8333, 0.2555], ["H", 0.5, 0.3333, 0.2555], ["H", 0.6667, 0.6667, 0.2555], ["H", 0.8333, 0.0, 0.2555], ["H", 0.6667, 0.1667, 0.2555], ["H", 0.8333, 0.5, 0.2555], ["H", 0.0, 0.8333, 0.2555], ["H", 0.0, 0.3333, 0.2555], ["B", 0.2349, 0.7221, 0.6469], ["B", 0.1772, 0.1086, 0.7576], ["Al", 0.0133, 0.8462, 0.9482], ["O", 0.1453, 0.3231, 0.8786], ["B", 0.9974, 0.0843, 0.6879], ["N", 0.2044, 0.8155, 0.8024], ["O", 0.491, 0.44, 0.7333], ["O", 0.0603, 0.916, 0.8106], ["O", 0.4435, 0.9204, 0.7803], ["O", 0.4828, 0.9964, 0.9652], ["N", 0.8784, 0.1664, 0.9626], ["O", 0.9571, 0.3972, 0.6862], ["B", 0.7481, 0.2555, 0.8254], ["Al", 0.9772, 0.3299, 0.6485], ["Al", 0.4195, 0.2444, 0.72], ["Al", 0.4397, 0.8637, 0.8907], ["B", 0.3467, 0.8267, 0.7989], ["O", 0.3668, 0.7332, 0.8163], ["O", 0.6308, 0.8299, 0.6311], ["O", 0.3542, 0.7035, 0.8688], ["B", 0.4195, 0.3452, 0.9049], ["N", 0.5731, 0.7392, 0.7077], ["B", 0.4969, 0.8143, 0.7], ["N", 0.8361, 0.9711, 0.875], ["B", 0.509, 0.7866, 0.949], ["O", 0.4806, 0.4696, 0.9641], ["B", 0.5072, 0.8094, 0.6446], ["O", 0.2432, 0.1772, 0.7329], ["Al", 0.0063, 0.0562, 0.809], ["O", 0.9407, 0.2603, 0.7298], ["O", 0.1781, 0.8645, 0.9646], ["N", 0.9869, 0.6036, 0.7764], ["B", 0.0703, 0.6716, 0.8008], ["O", 0.6397, 0.3219, 0.6285], ["Al", 0.9772, 0.3226, 0.9374], ["B", 0.9456, 0.0894, 0.9494], ["O", 0.9956, 0.6261, 0.8267], ["O", 0.0129, 0.0117, 0.6296], ["N", 0.3967, 0.829, 0.7207], ["O", 0.3506, 0.433, 0.9118], ["O", 0.9655, 0.4682, 0.6297], ["O", 0.3464, 0.4541, 0.6809], ["O", 0.1819, 0.8592, 0.8688], ["B", 0.4168, 0.7183, 0.8427], ["O", 0.5057, 0.8238, 0.9214], ["O", 0.7251, 0.503, 0.6755], ["N", 0.7522, 0.9544, 0.7557], ["O", 0.155, 0.4591, 0.9212], ["O", 0.8238, 0.4905, 0.9226], ["B", 0.0118, 0.6016, 0.7469], ["O", 0.9468, 0.466, 0.9634], ["N", 0.2842, 0.1652, 0.6341], ["O", 0.8817, 0.6657, 0.964], ["O", 0.0698, 0.8644, 0.9128], ["Al", 0.631, 0.3225, 0.666], ["B", 0.6953, 0.4093, 0.9081], ["O", 0.9203, 0.9997, 0.7116], ["N", 0.571, 0.9778, 0.8632], ["O", 0.7032, 0.339, 0.8838], ["O", 0.5057, 0.5326, 0.7815], ["O", 0.1345, 0.6543, 0.7299], ["N", 0.3418, 0.2237, 0.8876], ["O", 0.6979, 0.4979, 0.7617], ["O", 0.6412, 0.8385, 0.9639], ["N", 0.9763, 0.7053, 0.6763], ["B", 0.8681, 0.8709, 0.8691], ["O", 0.474, 0.4815, 0.6315], ["N", 0.5608, 0.3988, 0.9193], ["O", 0.0925, 0.1388, 0.8412], ["O", 0.0061, 0.1531, 0.9225], ["B", 0.8347, 0.6198, 0.6628], ["B", 0.7908, 0.6541, 0.8409], ["B", 0.6701, 0.13, 0.6437], ["B", 0.2865, 0.6843, 0.7279], ["O", 0.7974, 0.7103, 0.7328], ["O", 0.8311, 0.2693, 0.851], ["Al", 0.9624, 0.1626, 0.8856], ["B", 0.1393, 0.0873, 0.645], ["B", 0.8301, 0.5011, 0.953], ["N", 0.8013, 0.9746, 0.8122], ["N", 0.8847, 0.7613, 0.8587], ["N", 0.3447, 0.9895, 0.9067], ["N", 0.2014, 0.6345, 0.6717], ["Al", 0.2561, 0.2715, 0.8553], ["O", 0.1109, 0.0844, 0.6751], ["O", 0.5554, 0.7209, 0.8396], ["O", 0.5068, 0.8614, 0.6717], ["N", 0.9742, 0.9823, 0.9629], ["O", 0.3836, 0.4195, 0.8377], ["N", 0.3765, 0.671, 0.9632], ["O", 0.8817, 0.2732, 0.8999], ["Al", 0.0693, 0.8045, 0.8401], ["O", 0.5462, 0.031, 0.629], ["O", 0.4361, 0.109, 0.8582], ["Al", 0.7458, 0.8369, 0.7245], ["B", 0.1664, 0.9213, 0.7917], ["N", 0.1559, 0.3619, 0.6342], ["Al", 0.3153, 0.4952, 0.9474], ["O", 0.4963, 0.1529, 0.7357], ["Al", 0.8062, 0.5021, 0.7952], ["O", 0.609, 0.1473, 0.8242], ["O", 0.6749, 0.1839, 0.6703], ["Al", 0.9354, 0.1086, 0.7451], ["N", 0.1584, 0.7919, 0.6336], ["Al", 0.2758, 0.5291, 0.6548], ["Al", 0.0415, 0.5952, 0.6923], ["O", 0.2243, 0.0103, 0.769], ["B", 0.1875, 0.8972, 0.8966], ["O", 0.8915, 0.5477, 0.7284], ["Al", 0.5262, 0.5518, 0.8194], ["O", 0.1747, 0.3541, 0.9668], ["B", 0.57, 0.4228, 0.9502], ["N", 0.7059, 0.5585, 0.822], ["N", 0.36, 0.7108, 0.6313], ["O", 0.3445, 0.1594, 0.9646], ["B", 0.0165, 0.7444, 0.6465], ["O", 0.4618, 0.2796, 0.6827], ["B", 0.7944, 0.5894, 0.7384], ["B", 0.7602, 0.9542, 0.7841], ["N", 0.8693, 0.6875, 0.6335], ["B", 0.5371, 0.0723, 0.8488], ["B", 0.3818, 0.1121, 0.8844], ["B", 0.9477, 0.2828, 0.7015], ["Al", 0.3731, 0.3357, 0.6559], ["Al", 0.4331, 0.5519, 0.7132], ["N", 0.0648, 0.1197, 0.7721], ["O", 0.296, 0.5654, 0.7316], ["B", 0.5582, 0.4914, 0.7601], ["Al", 0.6887, 0.9215, 0.8454], ["N", 0.6804, 0.4108, 0.9664], ["O", 0.8111, 0.1734, 0.6304], ["B", 0.8055, 0.2983, 0.8784], ["B", 0.2124, 0.407, 0.9015], ["Al", 0.3483, 0.0128, 0.9474], ["O", 0.9625, 0.1918, 0.6805], ["O", 0.8048, 0.3462, 0.8036], ["Al", 0.4419, 0.9798, 0.745]]}, "structure_after_r2scan": {"lattice_angstrom": [[9.228, 5.328, 0.0], [-9.228, 5.328, 0.0], [0.0, 0.0, 46.08]], "sites_fractional": [["Si", 0.9903, 0.4928, 0.5949], ["Si", 0.1682, 0.8264, 0.5961], ["Si", 0.0031, 0.0021, 0.5937], ["Si", 0.1648, 0.3401, 0.5964], ["Si", 0.3386, 0.6731, 0.5929], ["Si", 0.3242, 0.1666, 0.5966], ["Si", 0.4954, 0.4961, 0.5957], ["Si", 0.6612, 0.8301, 0.5948], ["Si", 0.5079, 0.007, 0.5936], ["Si", 0.6606, 0.3343, 0.594], ["Si", 0.8374, 0.6686, 0.5971], ["Si", 0.8297, 0.166, 0.5923], ["C", 0.1643, 0.6611, 0.5812], ["C", 0.3339, 0.0002, 0.5836], ["C", 0.1643, 0.1711, 0.5807], ["C", 0.334, 0.5029, 0.5813], ["C", 0.5025, 0.8385, 0.5796], ["C", 0.493, 0.3305, 0.5812], ["C", 0.6664, 0.665, 0.5832], ["C", 0.8309, 0.9971, 0.5822], ["C", 0.6679, 0.1713, 0.5795], ["C", 0.8294, 0.5008, 0.5811], ["C", 0.0035, 0.834, 0.5818], ["C", 0.9968, 0.3308, 0.5805], ["Si", 0.1658, 0.6651, 0.5403], ["Si", 0.3331, 0.0001, 0.541], ["Si", 0.1667, 0.1682, 0.5403], ["Si", 0.3331, 0.4999, 0.5404], ["Si", 0.5005, 0.8342, 0.5394], ["Si", 0.498, 0.3326, 0.5404], ["Si", 0.6667, 0.6658, 0.5411], ["Si", 0.8328, 0.9992, 0.5403], ["Si", 0.6669, 0.1679, 0.5393], ["Si", 0.8325, 0.5003, 0.5404], ["Si", 0.001, 0.833, 0.5407], ["Si", 0.9997, 0.3328, 0.5399], ["C", 0.1667, 0.5, 0.5265], ["C", 0.3333, 0.8333, 0.5265], ["C", 0.1667, 1.0, 0.5265], ["C", 0.3333, 0.3333, 0.5265], ["C", 0.5, 0.6667, 0.5265], ["C", 0.5, 0.1667, 0.5265], ["C", 0.6667, 0.5, 0.5265], ["C", 0.8333, 0.8333, 0.5265], ["C", 0.6667, 1.0, 0.5265], ["C", 0.8333, 0.3333, 0.5265], ["C", 0.0, 0.6667, 0.5265], ["C", 0.0, 0.1667, 0.5265], ["Si", 0.1667, 0.5, 0.4854], ["Si", 0.3333, 0.8333, 0.4854], ["Si", 0.1667, 1.0, 0.4854], ["Si", 0.3333, 0.3333, 0.4854], ["Si", 0.5, 0.6667, 0.4854], ["Si", 0.5, 0.1667, 0.4854], ["Si", 0.6667, 0.5, 0.4854], ["Si", 0.8333, 0.8333, 0.4854], ["Si", 0.6667, 1.0, 0.4854], ["Si", 0.8333, 0.3333, 0.4854], ["Si", 0.0, 0.6667, 0.4854], ["Si", 0.0, 0.1667, 0.4854], ["C", 0.1667, 0.6667, 0.4717], ["C", 0.3333, 0.0, 0.4717], ["C", 0.1667, 0.1667, 0.4717], ["C", 0.3333, 0.5, 0.4717], ["C", 0.5, 0.8333, 0.4717], ["C", 0.5, 0.3333, 0.4717], ["C", 0.6667, 0.6667, 0.4717], ["C", 0.8333, 0.0, 0.4717], ["C", 0.6667, 0.1667, 0.4717], ["C", 0.8333, 0.5, 0.4717], ["C", 0.0, 0.8333, 0.4717], ["C", 0.0, 0.3333, 0.4717], ["Si", 0.1667, 0.6667, 0.4308], ["Si", 0.3333, 0.0, 0.4308], ["Si", 0.1667, 0.1667, 0.4308], ["Si", 0.3333, 0.5, 0.4308], ["Si", 0.5, 0.8333, 0.4308], ["Si", 0.5, 0.3333, 0.4308], ["Si", 0.6667, 0.6667, 0.4308], ["Si", 0.8333, 0.0, 0.4308], ["Si", 0.6667, 0.1667, 0.4308], ["Si", 0.8333, 0.5, 0.4308], ["Si", 0.0, 0.8333, 0.4308], ["Si", 0.0, 0.3333, 0.4308], ["C", 1.0, 0.5, 0.4172], ["C", 0.1667, 0.8333, 0.4172], ["C", 0.0, 0.0, 0.4172], ["C", 0.1667, 0.3333, 0.4172], ["C", 0.3333, 0.6667, 0.4172], ["C", 0.3333, 0.1667, 0.4172], ["C", 0.5, 0.5, 0.4172], ["C", 0.6667, 0.8333, 0.4172], ["C", 0.5, 1.0, 0.4172], ["C", 0.6667, 0.3333, 0.4172], ["C", 0.8333, 0.6667, 0.4172], ["C", 0.8333, 0.1667, 0.4172], ["Si", 1.0, 0.5, 0.3761], ["Si", 0.1667, 0.8333, 0.3761], ["Si", 0.0, 0.0, 0.3761], ["Si", 0.1667, 0.3333, 0.3761], ["Si", 0.3333, 0.6667, 0.3761], ["Si", 0.3333, 0.1667, 0.3761], ["Si", 0.5, 0.5, 0.3761], ["Si", 0.6667, 0.8333, 0.3761], ["Si", 0.5, 1.0, 0.3761], ["Si", 0.6667, 0.3333, 0.3761], ["Si", 0.8333, 0.6667, 0.3761], ["Si", 0.8333, 0.1667, 0.3761], ["C", 0.1667, 0.6667, 0.3625], ["C", 0.3333, 0.0, 0.3625], ["C", 0.1667, 0.1667, 0.3625], ["C", 0.3333, 0.5, 0.3625], ["C", 0.5, 0.8333, 0.3625], ["C", 0.5, 0.3333, 0.3625], ["C", 0.6667, 0.6667, 0.3625], ["C", 0.8333, 0.0, 0.3625], ["C", 0.6667, 0.1667, 0.3625], ["C", 0.8333, 0.5, 0.3625], ["C", 0.0, 0.8333, 0.3625], ["C", 0.0, 0.3333, 0.3625], ["H", 0.1667, 0.6667, 0.3392], ["H", 0.3333, 0.0, 0.3392], ["H", 0.1667, 0.1667, 0.3392], ["H", 0.3333, 0.5, 0.3392], ["H", 0.5, 0.8333, 0.3392], ["H", 0.5, 0.3333, 0.3392], ["H", 0.6667, 0.6667, 0.3392], ["H", 0.8333, 0.0, 0.3392], ["H", 0.6667, 0.1667, 0.3392], ["H", 0.8333, 0.5, 0.3392], ["H", 0.0, 0.8333, 0.3392], ["H", 0.0, 0.3333, 0.3392], ["Si", 0.9941, 0.4935, 0.0001], ["Si", 0.1719, 0.8366, 0.0008], ["Si", 0.9938, 0.9955, 0.9998], ["Si", 0.1656, 0.3348, 0.0013], ["Si", 0.3427, 0.6686, 0.9988], ["Si", 0.3337, 0.1641, 0.9994], ["Si", 0.4979, 0.4943, 0.001], ["Si", 0.6635, 0.8343, 0.9992], ["Si", 0.5009, 0.0007, 0.9999], ["Si", 0.6677, 0.342, 0.0009], ["Si", 0.84, 0.6649, 0.0004], ["Si", 0.8386, 0.1632, 0.9987], ["C", 0.1676, 0.6641, 0.0108], ["C", 0.335, 0.0004, 0.0146], ["C", 0.1653, 0.1653, 0.0123], ["C", 0.335, 0.4994, 0.0141], ["C", 0.5009, 0.8352, 0.0144], ["C", 0.4973, 0.3303, 0.0145], ["C", 0.6686, 0.6652, 0.0111], ["C", 0.83, 0.9961, 0.0141], ["C", 0.6705, 0.1705, 0.0113], ["C", 0.8368, 0.5014, 0.0153], ["C", 0.0024, 0.8331, 0.0136], ["C", 0.9993, 0.3328, 0.0142], ["Si", 0.1669, 0.6659, 0.0538], ["Si", 0.3336, 0.0001, 0.0549], ["Si", 0.1664, 0.1663, 0.0541], ["Si", 0.3338, 0.5, 0.0549], ["Si", 0.5001, 0.8338, 0.0547], ["Si", 0.4989, 0.3322, 0.055], ["Si", 0.6672, 0.6666, 0.054], ["Si", 0.8322, 0.9993, 0.0546], ["Si", 0.6677, 0.1673, 0.0537], ["Si", 0.8343, 0.5003, 0.0554], ["Si", 0.0003, 0.8334, 0.0547], ["Si", 0.9994, 0.3332, 0.0548], ["C", 0.1667, 0.5, 0.0682], ["C", 0.3333, 0.8333, 0.0682], ["C", 0.1667, 1.0, 0.0682], ["C", 0.3333, 0.3333, 0.0682], ["C", 0.5, 0.6667, 0.0682], ["C", 0.5, 0.1667, 0.0682], ["C", 0.6667, 0.5, 0.0682], ["C", 0.8333, 0.8333, 0.0682], ["C", 0.6667, 1.0, 0.0682], ["C", 0.8333, 0.3333, 0.0682], ["C", 0.0, 0.6667, 0.0682], ["C", 0.0, 0.1667, 0.0682], ["Si", 0.1667, 0.5, 0.1093], ["Si", 0.3333, 0.8333, 0.1093], ["Si", 0.1667, 1.0, 0.1093], ["Si", 0.3333, 0.3333, 0.1093], ["Si", 0.5, 0.6667, 0.1093], ["Si", 0.5, 0.1667, 0.1093], ["Si", 0.6667, 0.5, 0.1093], ["Si", 0.8333, 0.8333, 0.1093], ["Si", 0.6667, 1.0, 0.1093], ["Si", 0.8333, 0.3333, 0.1093], ["Si", 0.0, 0.6667, 0.1093], ["Si", 0.0, 0.1667, 0.1093], ["C", 0.1667, 0.6667, 0.123], ["C", 0.3333, 0.0, 0.123], ["C", 0.1667, 0.1667, 0.123], ["C", 0.3333, 0.5, 0.123], ["C", 0.5, 0.8333, 0.123], ["C", 0.5, 0.3333, 0.123], ["C", 0.6667, 0.6667, 0.123], ["C", 0.8333, 0.0, 0.123], ["C", 0.6667, 0.1667, 0.123], ["C", 0.8333, 0.5, 0.123], ["C", 0.0, 0.8333, 0.123], ["C", 0.0, 0.3333, 0.123], ["Si", 0.1667, 0.6667, 0.1639], ["Si", 0.3333, 0.0, 0.1639], ["Si", 0.1667, 0.1667, 0.1639], ["Si", 0.3333, 0.5, 0.1639], ["Si", 0.5, 0.8333, 0.1639], ["Si", 0.5, 0.3333, 0.1639], ["Si", 0.6667, 0.6667, 0.1639], ["Si", 0.8333, 0.0, 0.1639], ["Si", 0.6667, 0.1667, 0.1639], ["Si", 0.8333, 0.5, 0.1639], ["Si", 0.0, 0.8333, 0.1639], ["Si", 0.0, 0.3333, 0.1639], ["C", 1.0, 0.5, 0.1775], ["C", 0.1667, 0.8333, 0.1775], ["C", 0.0, 0.0, 0.1775], ["C", 0.1667, 0.3333, 0.1775], ["C", 0.3333, 0.6667, 0.1775], ["C", 0.3333, 0.1667, 0.1775], ["C", 0.5, 0.5, 0.1775], ["C", 0.6667, 0.8333, 0.1775], ["C", 0.5, 1.0, 0.1775], ["C", 0.6667, 0.3333, 0.1775], ["C", 0.8333, 0.6667, 0.1775], ["C", 0.8333, 0.1667, 0.1775], ["Si", 1.0, 0.5, 0.2186], ["Si", 0.1667, 0.8333, 0.2186], ["Si", 0.0, 0.0, 0.2186], ["Si", 0.1667, 0.3333, 0.2186], ["Si", 0.3333, 0.6667, 0.2186], ["Si", 0.3333, 0.1667, 0.2186], ["Si", 0.5, 0.5, 0.2186], ["Si", 0.6667, 0.8333, 0.2186], ["Si", 0.5, 1.0, 0.2186], ["Si", 0.6667, 0.3333, 0.2186], ["Si", 0.8333, 0.6667, 0.2186], ["Si", 0.8333, 0.1667, 0.2186], ["C", 0.1667, 0.6667, 0.2323], ["C", 0.3333, 0.0, 0.2323], ["C", 0.1667, 0.1667, 0.2323], ["C", 0.3333, 0.5, 0.2323], ["C", 0.5, 0.8333, 0.2323], ["C", 0.5, 0.3333, 0.2323], ["C", 0.6667, 0.6667, 0.2323], ["C", 0.8333, 0.0, 0.2323], ["C", 0.6667, 0.1667, 0.2323], ["C", 0.8333, 0.5, 0.2323], ["C", 0.0, 0.8333, 0.2323], ["C", 0.0, 0.3333, 0.2323], ["H", 0.1667, 0.6667, 0.2555], ["H", 0.3333, 0.0, 0.2555], ["H", 0.1667, 0.1667, 0.2555], ["H", 0.3333, 0.5, 0.2555], ["H", 0.5, 0.8333, 0.2555], ["H", 0.5, 0.3333, 0.2555], ["H", 0.6667, 0.6667, 0.2555], ["H", 0.8333, 0.0, 0.2555], ["H", 0.6667, 0.1667, 0.2555], ["H", 0.8333, 0.5, 0.2555], ["H", 0.0, 0.8333, 0.2555], ["H", 0.0, 0.3333, 0.2555], ["B", 0.2396, 0.718, 0.6468], ["B", 0.1873, 0.0987, 0.7572], ["Al", 0.0139, 0.8416, 0.9479], ["O", 0.1445, 0.3089, 0.878], ["B", 0.0024, 0.079, 0.6875], ["N", 0.2119, 0.8052, 0.8024], ["O", 0.5038, 0.4312, 0.7336], ["O", 0.059, 0.8977, 0.8089], ["O", 0.4513, 0.9079, 0.7805], ["O", 0.4833, 0.9919, 0.9649], ["N", 0.8797, 0.1621, 0.9628], ["O", 0.9623, 0.3916, 0.6862], ["B", 0.7537, 0.248, 0.8263], ["Al", 0.9805, 0.3288, 0.6481], ["Al", 0.4322, 0.2353, 0.7202], ["Al", 0.4438, 0.8555, 0.8902], ["B", 0.3536, 0.8149, 0.7991], ["O", 0.3708, 0.7177, 0.8162], ["O", 0.6345, 0.8264, 0.6304], ["O", 0.3613, 0.6937, 0.8688], ["B", 0.4213, 0.3379, 0.9048], ["N", 0.5819, 0.7291, 0.7072], ["B", 0.5056, 0.8047, 0.6999], ["N", 0.8468, 0.9721, 0.8744], ["B", 0.512, 0.7855, 0.9489], ["O", 0.478, 0.4645, 0.9636], ["B", 0.5112, 0.8041, 0.6444], ["O", 0.2559, 0.1673, 0.7327], ["Al", 0.0147, 0.0453, 0.8077], ["O", 0.9467, 0.2526, 0.7295], ["O", 0.1784, 0.8621, 0.9643], ["N", 0.998, 0.5916, 0.7765], ["B", 0.0783, 0.6614, 0.801], ["O", 0.6365, 0.3186, 0.6285], ["Al", 0.9907, 0.3244, 0.9397], ["B", 0.9452, 0.0841, 0.9501], ["O", 0.9968, 0.617, 0.8264], ["O", 0.0187, 0.0126, 0.6293], ["N", 0.4066, 0.8192, 0.721], ["O", 0.3515, 0.4261, 0.9108], ["O", 0.9627, 0.4632, 0.6294], ["O", 0.3539, 0.4471, 0.6806], ["O", 0.1811, 0.8465, 0.8687], ["B", 0.4236, 0.7077, 0.8428], ["O", 0.5122, 0.8197, 0.9209], ["O", 0.7283, 0.4992, 0.6751], ["N", 0.7593, 0.946, 0.7551], ["O", 0.159, 0.4575, 0.9193], ["O", 0.8253, 0.4921, 0.9223], ["B", 0.0221, 0.5915, 0.747], ["O", 0.948, 0.4635, 0.9633], ["N", 0.2896, 0.1666, 0.6337], ["O", 0.8825, 0.6625, 0.9638], ["O", 0.0709, 0.8592, 0.9125], ["Al", 0.6401, 0.3186, 0.6659], ["B", 0.6965, 0.4045, 0.9083], ["O", 0.9262, 0.9926, 0.711], ["N", 0.5731, 0.9684, 0.8622], ["O", 0.7039, 0.3318, 0.8845], ["O", 0.5151, 0.5242, 0.7817], ["O", 0.1446, 0.6448, 0.7301], ["N", 0.3466, 0.2162, 0.8876], ["O", 0.7097, 0.4907, 0.7627], ["O", 0.6435, 0.838, 0.9639], ["N", 0.9817, 0.698, 0.6763], ["B", 0.8761, 0.8686, 0.8697], ["O", 0.4738, 0.4804, 0.631], ["N", 0.5619, 0.394, 0.9191], ["O", 0.1141, 0.1266, 0.8384], ["O", 0.0127, 0.1514, 0.9238], ["B", 0.8399, 0.6169, 0.6629], ["B", 0.7932, 0.6455, 0.8418], ["B", 0.6756, 0.1234, 0.6434], ["B", 0.2968, 0.6743, 0.7284], ["O", 0.8073, 0.7028, 0.7339], ["O", 0.8328, 0.26, 0.8525], ["Al", 0.9604, 0.1589, 0.888], ["B", 0.1455, 0.088, 0.6447], ["B", 0.8303, 0.4987, 0.9527], ["N", 0.8093, 0.97, 0.8117], ["N", 0.8877, 0.7568, 0.8588], ["N", 0.3459, 0.9811, 0.9064], ["N", 0.2069, 0.6284, 0.6713], ["Al", 0.2627, 0.2631, 0.8548], ["O", 0.1168, 0.0814, 0.6747], ["O", 0.5647, 0.7158, 0.8393], ["O", 0.5131, 0.8528, 0.6719], ["N", 0.9718, 0.975, 0.9628], ["O", 0.3904, 0.4167, 0.8386], ["N", 0.379, 0.6699, 0.9625], ["O", 0.8832, 0.2692, 0.9015], ["Al", 0.0702, 0.7955, 0.8398], ["O", 0.5509, 0.0264, 0.6289], ["O", 0.4343, 0.0974, 0.8575], ["Al", 0.7542, 0.827, 0.7242], ["B", 0.1728, 0.9095, 0.7915], ["N", 0.1567, 0.3621, 0.6334], ["Al", 0.3183, 0.4948, 0.9461], ["O", 0.5096, 0.1435, 0.7355], ["Al", 0.8204, 0.4964, 0.7969], ["O", 0.6132, 0.1433, 0.8244], ["O", 0.6822, 0.1797, 0.6698], ["Al", 0.9425, 0.1006, 0.7445], ["N", 0.1622, 0.7878, 0.6335], ["Al", 0.2839, 0.5242, 0.6544], ["Al", 0.0494, 0.5902, 0.6925], ["O", 0.2348, 0.0015, 0.7693], ["B", 0.1884, 0.8883, 0.8964], ["O", 0.9015, 0.541, 0.7286], ["Al", 0.5335, 0.5444, 0.8195], ["O", 0.1678, 0.3615, 0.9659], ["B", 0.5689, 0.4173, 0.9501], ["N", 0.7118, 0.548, 0.8228], ["N", 0.3643, 0.7085, 0.6309], ["O", 0.3478, 0.1579, 0.964], ["B", 0.0215, 0.7405, 0.6467], ["O", 0.471, 0.2729, 0.6828], ["B", 0.805, 0.582, 0.7395], ["B", 0.7654, 0.9472, 0.7837], ["N", 0.8741, 0.6867, 0.6337], ["B", 0.539, 0.0642, 0.8485], ["B", 0.3837, 0.1033, 0.884], ["B", 0.9527, 0.2761, 0.7012], ["Al", 0.3876, 0.3337, 0.6559], ["Al", 0.4424, 0.541, 0.713], ["N", 0.0718, 0.107, 0.7708], ["O", 0.3053, 0.5546, 0.7313], ["B", 0.5695, 0.4827, 0.7605], ["Al", 0.6958, 0.9168, 0.8448], ["N", 0.6809, 0.4081, 0.966], ["O", 0.8153, 0.1699, 0.6298], ["B", 0.8068, 0.2915, 0.8798], ["B", 0.2135, 0.3994, 0.9003], ["Al", 0.349, 0.009, 0.9473], ["O", 0.9653, 0.1849, 0.68], ["O", 0.8162, 0.3379, 0.8045], ["Al", 0.4534, 0.9704, 0.7452]]}, "definitions": "The barrier for holes is the channel's valence edge less the insulator's, and that for electrons is the insulator's conduction edge less the channel's. By our own rule, the glass's valence edge passes over one filled level for every 20 anions, which in oxides usually puts it 0.2 to 0.7 eV under the highest, and with nitrogen can put it further. Its conduction edge passes over up to as many empty levels that are spread over fewer than ten atoms.", "run_times": ["r²SCAN and HSE06 on the channel's crystal (8 atoms): 8 s on 16 vCPUs (Intel Xeon).", "melt, quench and vibrations of the glass with PET-MAD, 6 runs (138 atoms): 3,059 to 3,346 s each on 4 vCPUs (AMD EPYC).", "r²SCAN relaxation of the glass in the DFT code, 6 runs (138 atoms): 122 to 780 s each on 16 vCPUs (AMD EPYC, Intel Xeon).", "levels of the glass in the DFT code, once with HSE06 and twice with dielectric-dependent PBE0, 6 runs (138 atoms): 186 to 564 s each on 16 vCPUs (AMD EPYC, Intel Xeon).", "melt and quench of the insulator on the channel with PET-MAD, 10 runs (305 atoms): 953 to 2,760 s each on 16 vCPUs (AMD EPYC, Intel Xeon).", "r²SCAN relaxation of the stack in the DFT code, 10 runs (401 atoms): 177 to 413 s each on 16 vCPUs (AMD EPYC, Intel Xeon)."]}